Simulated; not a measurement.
{"formula": "HfO2", "space_group": "P2_1/c", "property": "point defect", "of": {"defect": "Nb on Hf's site"}, "method": {"name": "HSE06 supercell at one k-point, with the atoms relaxed from where r²SCAN left them after a search in PBEsol, and corrected for its size, with r²SCAN's changes of energy in a larger supercell of 144 atoms", "program": "VASP 6.6.1, with our DFT code for the band gap and the permittivities, and pydefect 0.10.1 for the correction", "known_error": "Twenty donors' levels were 0.13 eV from measured ones on average, but the eight deeper than 0.1 eV were 0.3 off and the worst 1.2; those tests had no larger supercell and no relaxation in the hybrid."}, "notes": ["Charges from +1 to −3 were calculated, in a supercell of 72 atoms whose images lie 9.5 Å apart. There, at one mean-value k-point, away from Γ, VASP relaxed 39 defect structures with PBEsol, and then, with r²SCAN, the best at each charge that the defect held. A relaxation stops, often at its first step in the second functional, once it is predicted to gain under 4 meV more in the first or 8 meV in the second, and that gain is counted. One that runs out of steps may have up to 50 meV left. The size correction (after Kumagai and Oba) uses a static permittivity of 15 to 20 by axis.", "Where Nb has a partly filled d or f shell, its levels are less sure, since its starting structures and spins are r²SCAN's, and a hybrid too can misplace such a shell.", "Each charge's spin was chosen in PBEsol, at a k-point that splits degenerate levels, so a higher one may be the true one. Only the nearest neighbours are listed, so longer bonds may be left out.", "The remaining notes are on the crystal's structure and ground state.", "The gap in r²SCAN is typically 20 to 30% too narrow, by our tests."], "caution": "Some of these results are doubtful; see the notes after them.", "values": {"host_band_gap_eV": 5.72, "stable_charges": [1, 0, -1], "transition_levels": [{"charges": "+1/0", "above_valence_band_eV": 3.52, "below_conduction_band_eV": 2.19}, {"charges": "0/-1", "above_valence_band_eV": 4.28, "below_conduction_band_eV": 1.44}], "capture_of_a_carrier": {"charge_before": 0, "captures": "hole", "zero_phonon_line_eV": 3.52, "relaxation_energy_eV": 0.92, "mean_phonon_energy_meV": 79, "huang_rhys_factor": 11.6, "classical_barrier_to_nonradiative_capture_eV": 1.84, "emission_peak_if_radiative_eV": 2.6, "emission_width_at_300_K_eV": 0.67}}, "structure": {"cell": {"a": 5.115, "b": 5.181, "c": 5.296, "beta": 99.48}, "sites": [["Hf", "4e", 0.2238, 0.0419, 0.2918], ["O", "4e", 0.0519, 0.7424, 0.5216], ["O", "4e", 0.4302, 0.1667, 0.6556]], "relaxed_in": "r²SCAN", "starting_structure": "a measured one from the Crystallography Open Database"}, "ground_state": {"method": "r²SCAN", "program": "our DFT code", "energy_above_hull_meV_per_atom": 0, "magnetic_order": "none"}, "notes_on_the_results": {"notes": ["VASP then relaxed the perfect cell and five of the defect's structures in HSE06, on the same lattice. The perfect cell's atoms moved by up to 0.01 Å, which gained 0.02 eV, and the defect's structures were given the same moves beforehand. The valence-band top is the perfect cell's highest level, moved by r²SCAN's step from its k-point to the true top. The gap of 5.72 eV is HSE06's by our DFT code on r²SCAN's structure, plus the 0.03 eV by which relaxing widened it at the cell's k-point. These values leave out spin–orbit coupling, which hardly changes the ground state's gap.", "With r²SCAN, VASP also relaxed the states that are stable or nearly so in a larger supercell, of 144 atoms whose images lie 12.4 Å apart, and corrected them likewise. That changed their energies by +0.01 eV at +1, 0.00 eV at 0, 0.00 eV at −1, −0.03 eV at −2 and −0.05 eV at −3. HSE06 wasn't run in that cell, and its energies at those charges are given the same changes.", "As the Fermi level rises through the gap, the defect's charge goes from +1 to 0, then −1. (+1/0) lies 3.52 eV above the valence-band top and 2.19 eV below the conduction-band bottom. (0/−1) lies 4.28 eV above the valence-band top and 1.44 eV below the conduction-band bottom.", "Counting from the valence-band top, the study from r²SCAN's energies, in HSE06's gap of 5.69 eV on r²SCAN's structure, has (+1/0) at 3.62 eV; (0/−1) at 4.25 eV; (−1/−2) at 5.59 eV.", "At a charge of +1, it has 7 O at 1.94 to 2.26 Å, where Hf had 7 O at 2.04 to 2.25 Å. At a charge of 0, with one unpaired electron and 92% of the atoms' spin on one Nb, it has 7 O at 2.02 to 2.28 Å, where Hf had 7 O at 2.04 to 2.25 Å. At a charge of −1, with two unpaired electrons and 91% of the atoms' spin on one Nb, it has 7 O at 2.12 to 2.29 Å, where Hf had 7 O at 2.04 to 2.25 Å.", "The defect's own relaxation in HSE06 gained 0.01 eV at +1, 0.00 eV at 0, 0.01 eV at −1, 0.02 eV at −2 and 0.03 eV at −3.", "At a charge of 0 the defect can capture a hole from the valence-band top, which frees 3.52 eV. The atoms then move, by 1.4 amu^½ Å in mass-weighted distance, and give 0.92 eV to phonons, so the emission peaks at 2.60 eV. Of that relaxation, 0.36 eV is the correction for the cell's size, mostly for the ions' polarisation beyond it. The motion and its forces are only those within the cell. By the forces that set off that motion, the phonons' mean energy is 79 meV, and so the Huang–Rhys factor is 12. That makes the band 0.64 eV wide at half its height in the cold, and 0.67 eV at 300 K. The two states' parabolas cross 1.8 eV up, which is the classical barrier to capture without light. Any error in HSE06's gap passes into these energies. Stiff modes rule the phonons' mean energy, so the Huang–Rhys factor is a lower bound. In our one test, HSE06 put the emission of C in GaN 0.6 eV too low.", "HSE06 often makes so wide a gap too narrow, by a few tenths of an eV or, in the widest, by over 2 eV, so levels may lie further from one edge or both than is given, and one just inside the true gap may be missed."]}, "run_times": {"this_property": ["Our DFT code, r²SCAN single point (12 atoms, 72 k-points): 15 s on 4 vCPUs (Intel Xeon).", "Our DFT code, HSE06 single point with band energies (12 atoms, 40 k-points, bands at 5 k-points): 63 s on 16 vCPUs (Intel Xeon).", "Our DFT code, r²SCAN single point with band energies (12 atoms, 126 k-points, bands at 4 k-points): 15 s on 4 vCPUs (Intel Xeon).", "Our DFT code, r²SCAN DFPT Γ-point phonons, permittivity and Born charges with their ground state (12 atoms, 72 k-points, further k-points of its own for the field's response): 29 s on 16 vCPUs (Intel Xeon).", "pydefect, finite-size charge corrections, 51 runs: 2 to 4 s each on 4 vCPUs, summing to 2.0 min.", "Its runs, timed or not, include those on the perfect crystal, and the semilocal search for the defect's structures."]}}